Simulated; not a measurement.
{"formula": "Sc2TiPd3", "space_group": "Cmmm", "property": "Bader charges", "method": {"name": "r²SCAN, with Bader's analysis of the density", "program": "our DFT code", "known_error": "In our tests on over 100 crystals, our DFT code's and VASP's mean charges of an element differed by 0.01 e in the median, and by about 0.3 e at most, in perchlorates, where our DFT code's match a calculation with all the electrons."}, "notes": ["Sites are numbered by element in the order of the structure's list, and are given only where an element's atoms differ by 0.05 e or more.", "A Bader charge is not an oxidation state: in a salt it's usually smaller, and in an alloy it also counts how the atoms share the space.", "Our own script averages the atoms' charges, and gives any maximum of the density on a bond between two like atoms of a non-metal or metalloid to those atoms.", "Electrons between the atoms, as in an electride, count as an atom's unless the density has a maximum there."], "structure": {"cell": {"a": 4.539, "b": 14.317, "c": 3.198}, "sites": [["Sc", "4i", 0, 0.3301, 0], ["Ti", "2a", 0, 0, 0], ["Pd", "2c", 0.5, 0, 0.5], ["Pd", "4j", 0, 0.1446, 0.5]], "relaxed_in": "r²SCAN", "starting_structure": "a calculated one from the Alexandria database"}, "values": {"mean_charges_e": {"Sc": 1.58, "Ti": 1.49, "Pd": -1.55}, "charges_of_unlike_sites_e": {"Pd1": -1.36, "Pd2": -1.64}, "mean_basin_volumes_Å3": {"Sc": 11.2, "Ti": 10.1, "Pd": 23.8}}, "ground_state": {"method": "r²SCAN", "program": "our DFT code", "energy_above_hull_meV_per_atom": 49, "magnetic_order": "none"}, "run_times": {"this_property": ["Our DFT code, r²SCAN single point with Bader charges (6 atoms, 864 k-points): 22 s on 4 vCPUs (AMD EPYC)."]}}